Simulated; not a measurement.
{"formula": "Mg6PdSb2", "space_group": "P-62m", "property": "orbital make-up of the electronic states", "method": {"name": "r²SCAN, with Löwdin's projections of the states", "program": "our DFT code", "known_error": "In our tests on 61 crystals, our DFT code and VASP agreed within 0.05 eV on a centre and 1 point on a share nine times in ten, but another choice of orbitals often changes a share by 10 to 60% of itself, and typically moves a centre by 0.1 eV, or by 0.3 for an early metal's d and 0.7 for a metal's p."}, "notes": ["Our DFT code projects the states on free atoms' orbitals, made orthogonal by Löwdin's method, and our own script averages over energy, so counts and shares are approximate.", "A shell's centre is the mean energy of the middle 80% of its filled states, over all its element's atoms, and its marks are the means around their 10% and 90% points. Its count includes its share of the bonds, so a formally empty shell has one too.", "Energies are from the Fermi level, and states are counted down to −12 eV, or −17 for Sb 5s and Sb 5p. A shell may have gaps between its marks, so its centre is a mean and needn't be a level. Weight in a distant band can pull a mark far out, and the centre too.", "Densities of states are of both spins, and are converged to about 5%, except beside narrow peaks and in dips. Those at the Fermi level are averaged over about 0.1 eV, so beside a steep edge they take in its tail.", "These states are calculated without spin–orbit coupling, which would split Sb 5p."], "caution": "Some of these results are doubtful; see the notes after them.", "structure": {"cell": {"a": 7.417, "c": 4.144}, "sites": [["Mg", "3f", 0.3768, 0, 0], ["Mg", "3g", 0.7618, 0, 0.5], ["Pd", "1a", 0, 0, 0], ["Sb", "2d", "1/3", "2/3", 0.5]], "relaxed_in": "r²SCAN", "starting_structure": "a calculated one from the Alexandria database"}, "values": {"filled_shells": {"Pd 4d": {"electrons_per_atom": 9.7, "centre_eV": -3.25, "lower_mark_eV": -3.9, "upper_mark_eV": -2.6}, "Sb 5s": {"electrons_per_atom": 1.9, "centre_eV": -9.5, "lower_mark_eV": -10.4, "upper_mark_eV": -5.3}, "Sb 5p": {"electrons_per_atom": 4.9, "centre_eV": -2.78, "lower_mark_eV": -4.9, "upper_mark_eV": -0.7}}, "states_at_the_fermi_level_per_eV_per_atom": 0.44, "mean_states_per_eV_per_atom_in_ranges_from_the_fermi_level": {"−1.5 to 0 eV": 0.37, "−0.3 to 0 eV": 0.42, "0 to 0.3 eV": 0.33, "0 to 1.5 eV": 0.21}, "shares_at_the_fermi_level_percent": {"Sb 5p": 32, "Pd 4d": 2, "Sb 5s": 1, "the rest": 65}, "states_at_the_fermi_level_per_eV_per_atom_of_its_element": {"Pd 4d": 0.064, "Sb 5s": 0.018, "Sb 5p": 0.64}}, "ground_state": {"method": "r²SCAN", "program": "our DFT code", "energy_above_hull_meV_per_atom": 44, "magnetic_order": "none"}, "notes_on_the_results": {"notes": ["Within 1.5 eV of the Fermi level the density of states, per eV and atom and averaged over about 0.1 eV, is highest (0.44) at the Fermi level. Within 1.5 eV of the Fermi level it is lowest (0.084) at +0.65 eV.", "The rest of the states lies in shells that aren't named, such as most elements' outer s, or in no orbital, as between the atoms. At the Fermi level it is so large that the named shells are a poor description. Most metals' empty p shells aren't projected on, so their neighbours' counts and shares take in part of that weight."]}, "run_times": {"this_property": ["Our DFT code, r²SCAN single point with density of states (9 atoms, 324 k-points, 1,600-point k-mesh for the density of states): 17 s on 16 vCPUs (AMD EPYC)."]}}